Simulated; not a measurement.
{"formula": "Sr3InCrO6", "space_group": "R-3c", "property": "dielectric response", "method": {"name": "r²SCAN+U (U = 1 eV on Cr) finite displacements for the vibrations and the Born charges, by forces and Berry phases, and HSE06 perturbation theory for the electronic permittivity, at 0 K, in its magnetic order", "program": "dft", "known_error": "In our tests of this method on magnetic insulators in which HSE06 gave a value, most of them with a U, the electronic permittivity was typically 5% from the measured one (12 crystals, whose mean errors reached 10%), and the static one typically 7% (15, many measured at room temperature, whose mean errors reached 21%)."}, "notes": ["Perturbation theory here doesn't take r²SCAN with spin, so the electronic permittivity is HSE06's, on the same structure.", "The indices and the reflectance, at normal incidence, hold well below the gap and above the vibrations, and the polarisability is by Clausius and Mossotti's relation. A single permittivity is a mean over directions, and the single index and the reflectance follow from the mean electronic permittivity. The principal indices are listed lowest first, and the birefringence is their spread.", "Tensors have x along a and y in the plane of a and b, and a Born tensor is that of the atom at its site's listed position, with a row for each direction of the field.", "The listed frequencies are harmonic, at Γ and transverse, with each degenerate set given once. Stability away from Γ wasn't calculated.", "The remaining notes are on the crystal's structure and ground state.", "In our tests on oxides, the gap in r²SCAN with a U missed measured ones by 0.5 eV on average, and was about as often too wide as too narrow.", "r²SCAN+U can choose the wrong magnetic order, or give one to a crystal that really has none."], "structure": {"cell": {"a": 9.693, "c": 11.171}, "sites": [["Sr", "18e", 0.366, 0, 0.25], ["In", "6a", 0, 0, 0.25], ["Cr", "6b", 0, 0, 0], ["O", "36f", 0.0206, 0.1728, 0.3886]], "relaxed_in": "r²SCAN+U (U = 1 eV on Cr)", "starting_structure": "a calculated one from the Materials Cloud three-dimensional crystals database, as copied in the data set Massive Atomic Diversity"}, "values": {"static_permittivity": 12.5, "electronic_permittivity": 3.87, "ionic_permittivity": 8.63, "refractive_index": 1.97, "principal_refractive_indices": [1.92, 1.92, 2.058], "birefringence": 0.138, "reflectance_below_the_gap": 0.106, "electronic_polarisability_Å3_per_formula_unit": 17.7, "static_permittivity_tensor": [[12.2, 0, 0], [0, 12.2, 0], [0, 0, 13.0]], "electronic_permittivity_tensor": [[3.69, 0, 0], [0, 3.69, 0], [0, 0, 4.24]], "born_charges_e": [{"site": "Sr", "mean": 2.55, "tensor": [[2.59, 0, 0], [0, 2.75, 0.29], [0, 0.19, 2.31]]}, {"site": "In", "mean": 2.97, "tensor": [[2.36, 0, 0], [0, 2.36, 0], [0, 0, 4.2]]}, {"site": "Cr", "mean": 2.71, "tensor": [[2.3, -0.01, 0], [0.01, 2.3, 0], [0, 0, 3.55]]}, {"site": "O", "mean": -2.22, "tensor": [[-1.85, 0.37, -0.12], [0.32, -2.37, 0.22], [-0.15, 0.27, -2.44]]}], "infrared_active_frequencies_cm-1": [124, 128, 133, 151, 168, 203, 211, 234, 305, 331, 368, 383, 420, 425, 453, 483, 509], "permittivity_that_each_adds": [0.0, 0.02, 0.44, 0.0, 0.43, 1.07, 2.72, 0.02, 1.66, 0.0, 0.13, 0.04, 0.55, 0.74, 0.42, 0.05, 0.31], "other_optical_frequencies_cm-1": [105, 117, 125, 127, 157, 163, 171, 200, 206, 220, 224, 267, 267, 294, 296, 372, 410, 432, 469, 491, 491, 504, 537, 574, 592], "highest_polar_longitudinal_frequency_cm-1": 605}, "ground_state": {"method": "r²SCAN+U", "program": "dft", "energy_above_hull_meV_per_atom": 0, "magnetic_order": "antiferromagnetic"}, "notes_on_the_results": {"notes": ["Of the 8.63 that the ions add to the mean permittivity, 2.72 comes from the vibration at 211 cm⁻¹ (kinetic energy 37% O, 33% Sr and 25% Cr), 1.66 from that at 305 cm⁻¹ (49% O, 38% In and 10% Cr) and 1.07 from that at 203 cm⁻¹ (44% Cr, 43% O and 14% Sr). The lowest vibration that adds 0.1 or more is at 133 cm⁻¹ (49% Sr and 34% In), and adds 0.44. The polar vibrations' mean frequency, weighted by what each adds and taken over inverse squares, is 233 cm⁻¹.", "The lowest optical vibration's kinetic energy is 62% In and 30% Sr, and the highest one's 100% O.", "The structure's symmetry forbids piezoelectricity.", "For comparison, the crystal was relaxed again and calculated wholly in PBEsol, with a U of 2.8 eV on Cr. Its volume there is 1.7% smaller. That gives a mean electronic permittivity of 4.53 and a static one of 13.6, with the lowest vibration at 103 cm⁻¹. That relaxation, and any run in PBEsol with phonons or Berry phases, count in this record's times, but not in its values."]}, "run_times": {"this_property": ["r²SCAN+U finite-difference Γ-point phonons with their ground state (22 atoms, 54 k-points, spin-polarised): 10 min on 16 vCPUs (AMD EPYC).", "r²SCAN+U single point with Berry-phase polarisation, 13 runs (22 atoms, 5×5×5 k-mesh, spin-polarised): 76 s to 3.0 min each on 16 vCPUs, summing to 32 min.", "HSE06 single point (22 atoms, 3×3×3 k-mesh, spin-polarised): 41 s on 16 vCPUs (AMD EPYC).", "HSE06 DFPT permittivity and Born charges with their ground state (22 atoms, 3×3×3 k-mesh, spin-polarised): 8.5 min on 32 vCPUs (AMD EPYC).", "PBEsol+U single point (22 atoms, 32 k-points, spin-polarised): 11 s on 4 vCPUs (AMD EPYC).", "PBEsol+U single point (22 atoms, 128 k-points, spin-polarised): 10 s on 16 vCPUs (AMD EPYC).", "PBEsol+U relaxation (22 atoms, 32 k-points, spin-polarised, 6 steps): 9 s on 16 vCPUs (AMD EPYC).", "PBEsol+U single point with band energies, 2 runs (22 atoms, 128 k-points, spin-polarised): 14 s (bands at 55 k-points) and 15 s (bands at 35 k-points) on 16 vCPUs (AMD EPYC).", "PBEsol+U DFPT Γ-point phonons, permittivity and Born charges with their ground state (22 atoms, 54 k-points, 96-point k-mesh for the field's response in a reduced basis, spin-polarised): 12 min on 16 vCPUs (AMD EPYC).", "Together these used 20 vCPU-hours."]}}